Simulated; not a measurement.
{"formula": "C8H14N4NiO8", "space_group": "C2/c", "property": "refractive index and optical absorption", "method": {"name": "r²SCAN+rVV10 by independent particles, moved to HSE06's gap, without excitons, local fields, phonons or spin–orbit coupling", "program": "dft", "known_error": "We have no test on magnets, and in our tests on 54 other crystals with direct gaps over 1.2 eV, it missed the refractive index measured below the gap by 3% on average."}, "notes": ["In a magnet one shift for all transitions is crude, and those within an ion's own shell, which colour many such crystals, are missing.", "The onsets share the error of HSE06's gap. In our tests on 44 magnetic insulators of 3d metals, HSE06 missed the measured gap, mostly an edge of absorption, by 0.7 eV on average, and was usually too wide.", "The remaining notes are on the crystal's structure and ground state.", "Without a U, the gap in r²SCAN+rVV10 of a compound with moments on an open d shell can be several times too narrow.", "r²SCAN+rVV10 can choose the wrong magnetic order, or give one to a crystal that really has none."], "caution": "The crystal's structure or ground state is in some doubt; see the notes after the results.", "structure": {"cell": {"a": 13.268, "b": 6.986, "c": 12.797, "beta": 109.07}, "sites": [["Ni", "4e", 0, 0.036, 0.25], ["C", "8f", 0.1473, 0.0265, 0.9759], ["C", "8f", 0.1607, 0.44, 0.5402], ["C", "8f", 0.1641, 0.4928, 0.939], ["C", "8f", 0.2462, 0.0894, 0.37], ["O", "8f", 0.0482, 0.2378, 0.1593], ["O", "8f", 0.0535, 0.1757, 0.6687], ["O", "8f", 0.0859, 0.4685, 0.8518], ["O", "8f", 0.2466, 0.1689, 0.2803], ["N", "8f", 0.1482, 0.0336, 0.3792], ["N", "8f", 0.2343, 0.0465, 0.0647], ["H", "8f", 0.0076, 0.2883, 0.6645], ["H", "8f", 0.0089, 0.3579, 0.1592], ["H", "8f", 0.0723, 0.0652, 0.9867], ["H", "8f", 0.0843, 0.4, 0.5463], ["H", "8f", 0.1233, 0.2565, 0.2043], ["H", "8f", 0.1271, 0.2243, 0.6999], ["H", "8f", 0.2283, 0.0861, 0.1398]], "relaxed_in": "r²SCAN+rVV10", "starting_structure": "a measured one from the Crystallography Open Database"}, "values": {"refractive_index_at_long_wavelengths": 1.76, "electronic_permittivity": 3.09, "refractive_index_at_589_nm": 1.79, "refractive_index_at_589_nm_by_polarisation": {"along b": 1.6, "at 17° from a": 1.77, "at 36° from c": 1.98}, "birefringence_at_long_wavelengths": 0.346, "birefringence_at_589_nm": 0.383, "abbe_number": 31, "onset_of_direct_absorption_at_1_per_μm_eV": 4.81, "onset_above_band_gap_eV": 0.13, "onset_of_direct_absorption_at_10_per_μm_eV": 5.15, "direct_absorption_at_589_nm_per_μm": 0, "efficiency_of_an_ideal_solar_cell_0.5_μm_thick_by_direct_absorption_percent": 0.0}, "ground_state": {"method": "r²SCAN+rVV10", "program": "dft", "energy_above_hull_meV_per_atom": 106, "magnetic_order": "ferromagnetic", "kind_of_order_is_decided_in_this_method": false}, "notes_on_the_results": {"notes": ["Every transition is moved up by 1.28 eV, which makes the least direct gap 4.73 eV, as in HSE06. The band gap in HSE06 is 4.68 eV, and without a phonon or the flip of a spin nothing is absorbed between the two.", "The transition across r²SCAN+rVV10's least direct gap, at Γ, is forbidden or nearly so: its Kane energy 2|p|²/m is under 0.01 eV. The first transition at that point whose mean Kane energy is 1 eV or more lies 0.96 eV higher.", "Some polarisation reaches 1 per μm at 4.79 eV, and at 5.03 eV all of them do, a spread of 0.24 eV. The first polarisation lies nearly perpendicular to the bc plane and the last along b, 90° apart.", "Up to 12 eV, the mean ε₂, smoothed by 0.1 eV, has peaks of 5.9 at 6.0 eV, 1.9 at 7.3 eV, 1.2 at 7.9 eV and 1.9 at 8.8 eV.", "The remaining notes are on the crystal's structure and ground state.", "Its volume ends 6% smaller than in the measured structure from which it began. The calculation leaves out thermal and zero-point expansion.", "The magnetic order is undecided, since the lowest states are too close to rank with confidence.", "The gap depends on the order: in r²SCAN+rVV10 and on the same k-points, another state, with opposed spins and no net moment, has a gap that is 0.08 eV wider."]}, "run_times": {"this_property": ["HSE06 single point with band energies (70 atoms, 15 k-points, bands at 5 k-points, spin-polarised): 43 s on 16 vCPUs (AMD EPYC).", "r²SCAN+rVV10 single point with independent-particle optics (70 atoms, 72 k-points, 36-point k-mesh for the optics, 294 bands, k·p interpolation between the k-points, spin-polarised): 2.6 min on 16 vCPUs (Intel Xeon).", "r²SCAN+rVV10 single point with independent-particle optics (70 atoms, 72 k-points, 1 k-point for the optics, 103 empty bands, spin-polarised): 2.3 min on 16 vCPUs (Intel Xeon).", "Together these used 90 vCPU-minutes."]}}